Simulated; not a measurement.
{"formula": "Ca2ZrO4", "space_group": "Pbam", "property": "barrier to an ion's migration", "of": {"ion": "Ca", "charge": 2, "mechanism": "vacancy", "path": "the easiest that leads in all three directions"}, "method": {"name": "r²SCAN in a supercell, on paths from nudged elastic bands in the learned potential PET-MAD", "program": "The DFT code, with UPET 0.3.1 and ASE 3.30 for the paths", "known_error": "For doubly charged ions in crystals without moments we have compared only four barriers with measurements, which plain r²SCAN missed by 0.1 to 0.3 eV, three of them too low."}, "notes": ["The barrier is the least energy, above the lowest form of one isolated vacancy, at which the hops that were found join into one network in three directions. The energy to make the vacancy, its binding to other defects, and zero-point motion are left out.", "The supercell has 56 atoms and repeats every 8.7 Å, with the crystal's lattice held. The vacancy is made by removing Ca²⁺, against a uniform background charge, so no polaron goes with it.", "The potential's own values and the size corrections come from structures that the learned potential PET-MAD relaxed and DFT didn't. The potential was trained on r²SCAN, and has no notion of charge.", "Each energy has its own size correction, for the strain between the defect and its periodic copies, which the potential finds in a cell of 224 atoms. By a sum over point charges, the charge's interaction with its copies makes the barrier too high by about 0.7 eV divided by the static permittivity, which wasn't calculated.", "Fixed settings of the search for hops, unless a run says otherwise: BFGS relaxes the defect's forms to 0.015 eV/Å or for 150 steps, whichever comes first. A band starts with 5 to 9 images between its ends, and has springs of 1 eV/Å² and the improved tangent. FIRE moves it to 0.3 eV/Å or for 25 steps, and then, with its top image climbing and looser limits for the others, to 0.04 eV/Å or for 80 steps. A band that passes a resting place is split there. A top image that hasn't settled is then moved on its own, by BFGS. A hop is given up if its ends relax to other places, if over 0.12 eV/Å is left on its top image, or if an atom jumps over 2.2 Å between images. In a larger cell BFGS relaxes each form and saddle to 0.01 eV/Å or for 110 steps, with a saddle kept from moving along its band. Any band still running 120 minutes into the search is stopped, and so is any relaxation at 180 minutes.", "Fixed settings of DFT's correction of a hop: it takes up to 10 quasi-Newton steps, which start from the potential's force constants and move no atom over 0.2 Å. They end once the next is predicted to change the energy by under 0.02 eV, or 0.06 after the last that is allowed, and that change is added. A saddle whose first forces reach 0.15 eV/Å (rms) is also tested by a step off it.", "The remaining notes are on the crystal's structure and ground state.", "The gap in r²SCAN is typically 20 to 30% too narrow, by our tests."], "caution": "Some of these results are doubtful; see the notes after them.", "structure": {"cell": {"a": 5.716, "b": 9.854, "c": 3.289}, "sites": [["Ca", "4g", 0.0667, 0.3197, 0], ["Zr", "2b", 0, 0, 0.5], ["O", "4g", 0.2293, 0.0439, 0], ["O", "4h", 0.1389, 0.8055, 0.5]], "relaxed_in": "r²SCAN", "starting_structure": "a calculated one from the Open Quantum Materials Database"}, "values": {"barrier_in_all_three_directions_eV": 2.02, "hops_calculated_in_DFT": [{"between": "two Ca sites", "length_Å": 3.63, "direction": "in the ab plane", "saddle_above_the_lowest_form_eV": 2.02}], "neighbours_of_the_moving_ion": {"at_the_limiting_saddle": "2 O at 2.13 Å, 4 more O at 2.68 to 2.88 Å and 2 Zr at 3.15 Å", "nearest_other_atom_there": "Ca at 3.05 Å", "nearest_O_there_had_they_not_moved": "1.86 Å", "nearest_O_when_it_is_on_its_lattice_site": "6 at 2.35 to 2.50 Å"}, "size_correction_in_the_barrier_eV": 0.05, "by_the_learned_potential_alone": {"barrier_in_all_three_directions_eV": 2.04, "energies_along_the_limiting_hop_without_size_correction_eV": [0.0, 0.21, 1.0, 1.67, 1.99, 1.68, 1.04, 0.24, 0.04], "limiting_hop_bows_by_Å": 0.9}}, "ground_state": {"method": "r²SCAN", "program": "dft", "energy_above_hull_meV_per_atom": 0, "magnetic_order": "none"}, "notes_on_the_results": {"notes": ["The path also needs 2 other kinds of hop, with lower saddles, which this calculation left to the potential.", "On the potential's vacancy and saddle, r²SCAN found forces of 0.15 eV/Å (rms). Relaxing them in r²SCAN moved atoms by up to 0.03 Å. That took 1 step for the vacancy and 1 step for the saddle.", "The easiest path, which crosses the crystal along c, takes 0.63 eV, by a calculation that rests partly on structures which only the potential relaxed.", "In the supercell the potential has 0.69 eV for the saddle that limits its own easiest path, and on the same structures, with no atom moved, a second potential, PET-OMat, has 0.62 eV.", "The search follows a limited number of forms and hops, and can miss a lower path. Of 5 candidate hops, 4 were followed to a saddle.", "The remaining notes are on the crystal's structure and ground state.", "Learned potentials relaxed some other structures of this formula and put them higher, and DFT didn't calculate them, so one may still be lower."]}, "run_times": {"this_property": ["The learned potential PET-MAD, relaxations and nudged elastic bands for a vacancy's hops (55 atoms, at least 4 paths, minima and saddles relaxed again with 223 atoms): 3.0 min on 16 vCPUs (AMD EPYC).", "The learned potential PET-MAD, finite-difference Hessian to precondition DFT's steps, 2 runs (55 atoms): 48 to 52 s each on 4 vCPUs (AMD EPYC).", "r²SCAN single point, 5 runs (55 atoms, 1 k-point, charged cell): 11 to 17 s each on 4 vCPUs (AMD EPYC), summing to 68 s.", "Together these used 58 vCPU-minutes."]}}